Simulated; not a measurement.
{"formula": "YAuGe", "space_group": "P6_3mc", "property": "phonon-limited electrical resistivity", "method": {"name": "An attempt at harmonic phonons and their coupling to the electrons by linear response in r²SCAN, without spin–orbit coupling, and then at the Boltzmann equation, whose result our own script scales to the converged plasma energy", "program": "dft"}, "notes": ["The DFT code relaxed the crystal again in r²SCAN, where its volume is the same. Linear response gave its harmonic phonons and their coupling to the electrons, on a mesh that stands for a supercell 13 Å wide. The electrons' smearing of 0.4 eV, with which the phonons were calculated, can hide a weak charge-density wave. For the sums over the Fermi surface, the phonons and their coupling were interpolated onto a much denser mesh.", "Spin–orbit coupling is left out, which may matter with Au."], "caution": "Some of these results are doubtful; see the notes after them.", "structure": {"cell": {"a": 4.422, "c": 7.414}, "sites": [["Y", "2a", 0, 0, 0], ["Au", "2b", "1/3", "2/3", 0.2163], ["Ge", "2b", "1/3", "2/3", 0.7914]], "relaxed_in": "r²SCAN", "starting_structure": "a measured one from the Crystallography Open Database"}, "values": {"resistivity_300K_microohm_cm": null}, "ground_state": {"method": "r²SCAN", "program": "dft", "energy_above_hull_meV_per_atom": 0, "magnetic_order": "none"}, "notes_on_the_results": {"notes": ["No value is given. It is a semimetal or a poor metal, with a plasma energy of 1.1 eV in r²SCAN, whose few carriers depend too much on the functional and the mesh.", "The run's numbers follow all the same. They may be far off.", "By the Boltzmann equation, phonons give a perfect crystal 58.2 μΩ cm at 300 K, as the inverse of its mean conductivity. It is 44.9 in the plane of a and b, and 142 along c.", "Carriers, in r²SCAN: a plasma energy of 1.13 eV, 0.22 states per eV per atom at the Fermi level, and a root mean square speed of 0.21 × 10⁶ m/s. The plasma energy is a root mean square over directions. It is 1.28 in the plane of a and b, and 0.746 along c.", "Scattering: λ = 0.79, and λ_tr = 0.71 with each collision counted by how much it turns the current. Half of λ_tr comes from phonons under 9.1 meV. The lifetime, by Drude's formula, is 65.4 fs.", "In μΩ cm, the resistivity is 1207 λ_tr over the square of the plasma energy in eV, times 0.98 for how fully 300 K excites the phonons, and times 0.09 for the rest: the current favours the states that scatter least, and the bands change within kT of the Fermi level. With only the temperature and the phonons' excitation changed, as in Ziman's formula, it rises by 0.345% per K at 300 K, and falls to 12.1 μΩ cm at 77 K, where that formula errs high. Half of the resistivity at 77 K comes from phonons under 8.1 meV.", "The mean free path, weighted by the current, is 74.7 nm. A square wire 8 nm wide along the best of three directions at right angles would have 303 μΩ cm, if its walls scatter every electron diffusely. Wires in other directions may differ: in our two tests on cubic metals, they gave up to 7% more in NiAl, and about twice as much in ReO₃.", "By Drude's formula, the resistivity is scaled from the plasma energy on the Fermi surface's mesh to the converged one. The mean free path isn't scaled, and its change with the mesh isn't given. With an eighth of the points on the mesh for the Fermi surface, the resistivity comes out 5% lower, and changes by up to 6% along single directions, and the wire's differs by 1%. The density of states on the mesh for the Fermi surface is 59% above the converged one, so λ is probably about as much too high. The figure that is given for the states at the Fermi level is the converged one, and not the mesh's. The phonons' own mesh wasn't refined. At q = (0.5, 0, 0) and q = (0.5, 0, 0.5) in the reciprocal axes of the cell that is given, where a distortion would double the primitive cell, the phonons are merely interpolated, so an instability there could be missed.", "The remaining notes are on the crystal's structure and ground state.", "Learned potentials relaxed some other structures of this formula and put them higher, and DFT didn't calculate them, so one may still be lower.", "Spin–orbit coupling takes the ground state's density of states at the Fermi level from 0.13 to 0.10 per eV per atom."], "on_the_method": {"known_error": "In our tests it gave 0.35 to 1.6 times the measured resistivities of 37 compounds, and typically 0.85 times. Those runs had passed the checks that this one failed."}}, "run_times": {"this_property": ["r²SCAN single point, 2 runs (6 atoms): 6 s (75 k-points) and 13 s (847 k-points) on 4 vCPUs (AMD EPYC).", "r²SCAN relaxation (6 atoms, 405 k-points, 2 steps): 12 s on 4 vCPUs (AMD EPYC).", "r²SCAN DFPT electron–phonon coupling with its ground state, Boltzmann resistivity and Eliashberg equations (6 atoms, 486 k-points, 18-point q-mesh, 3,888-point fine k- and q-mesh): 11 min on 60 vCPUs (Intel Xeon).", "Together these used 11 vCPU-hours."]}}